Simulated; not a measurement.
{"series": "The residual resistivity of Ru2Al3 (Os2Al3 type) with vacancies on sites of Al", "what_changes": "their number", "about": "These values are gathered from the members' own records, and the series may have further members that aren't given here. A pair of members is compared in the methods that have both. The methods disagree on it if two put it in opposite orders, each by more than any stated margin, and it's otherwise too close to tell if one is within that margin. Signs are counted likewise. A percentage is null where the mean size is within the margin. Agreement between methods doesn't show that they're right.", "quantities": [{"quantity": "the residual resistivity, in µΩ·cm", "methods_and_checks": ["The Kubo–Greenwood formula on plane-wave DFT in VASP, with our own extrapolation from an added scattering rate η to none, in three random supercells of about 200 sites, with their atoms at rest after relaxations by a learned potential and then PBEsol. The cells' scatter leaves a value unsure by several per cent or more, in all the methods alike, so close members' order is unsure. We didn't calculate whether a crystal would hold so much disorder. We compared about 680 of our results with about 3 defects for each 100 sites, in PBEsol, with the dilute limit by another method and program, which they needn't match exactly. In hosts with ample carriers, about 530 defects with no spin gave a median of 0.99 times that limit, with four fifths between 0.78 and 1.22 times, and all between 0.3 and 2.5. Another 70 weak scatterers, whose limit is under 5 µΩ·cm, gave 0.8 to 2.3 times, and 34 that were run with spin 0.2 to 1.9. In semimetals and other hosts with few carriers, 46 gave 0.1 to 3.3 times. That leaves out the cases that we call unresolved and ten whose guests lay in another place, and no larger amount was compared. The functionals share these errors, so their spread is no bound on them. This method narrowly passed its lab check on crystals. r²SCAN (or PBEsol, for three with moments) was off by a factor of 1.32 on average, where our limit for passing is 1.35, against the measured residual resistivities of 21 crystals with 2 to 26% of vacancies or solutes. It gave 0.6 to 1.3 times the measured value, but 3.5 times for one nitride whose perfect crystal is unstable. It put in the right order all ten pairs that differ only in amount, and whose measured values differ by over 20%. None had interstitials or exchanged atoms, and none was of NiAl, TiN, Ru, Mo, Rh or Ir."], "members": [{"member": "3.0 for each 100 of all its sites, which is 5% of its Al sites", "note": "In r²SCAN the cells differ so much that the value is over 15% unsure.", "r²SCAN": 55.5, "PBEsol": 49.9, "LDA": 49.1}, {"member": "6.0 for each 100 of all its sites, which is 10% of its Al sites", "r²SCAN": 99.2, "PBEsol": 92.6, "LDA": 91.2}, {"member": "12.0 for each 100 of all its sites, which is 20% of its Al sites", "note": "In the relaxation up to 48% of a cell's atoms on sites moved by over 0.6 Å, so the lattice has partly rebuilt itself, and the name says only how it began. A cell changed its shape by 10%, which a film's surroundings might not allow. A relaxation stopped early, with forces of up to 0.23 eV/Å and pressures of up to 0.1 GPa.", "r²SCAN": 202.0, "PBEsol": 186.0, "LDA": 184.0}], "agreement": {"margin": 2.0, "all methods": {"on_each_member's_sign": {"agree": 3, "disagree": 0}, "on_each_pair's_order": {"agree": 3, "disagree": 0}}, "PBEsol against r²SCAN": {"on_each_member's_sign": {"agree": 3, "disagree": 0}, "on_each_pair's_order": {"agree": 3, "disagree": 0}, "mean_difference": -9.4, "mean_absolute_difference_as_percent_of_the_mean_size": 7.9, "mean_absolute_difference_in_changes_between_members_as_percent_of_their_mean_size": 7.1}, "LDA against r²SCAN": {"on_each_member's_sign": {"agree": 3, "disagree": 0}, "on_each_pair's_order": {"agree": 3, "disagree": 0}, "mean_difference": -10.8, "mean_absolute_difference_as_percent_of_the_mean_size": 9.1, "mean_absolute_difference_in_changes_between_members_as_percent_of_their_mean_size": 7.9}}}]}